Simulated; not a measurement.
{"material": "amorphous Ge₂₆Te₆₇Se₇", "nominal_atomic_percent": {"Ge": 26.0, "Se": 7.0, "Te": 67.0}, "how_its_cells_were_made": "A learned potential (a NEP) cooled 6 melts of about 100 atoms (starting temperature 1200 K) at 0.7 K/ps, under 0.3 GPa, and another, PET-MAD, annealed them. VASP, in r²SCAN+rVV10 without spin, then relaxed each glass's atoms and volume at 0 K. The melts were cooled under a load, which was chosen to bring six trial glasses near their measured densities. So fast a quench leaves more disorder than a real glass has, and the composition may really crystallise or unmix.", "cell": "Number 5 of 6. One cell's values scatter about the glass's.", "atoms_in_the_cell": {"Ge": 26, "Se": 7, "Te": 67}, "structure": {"method": "A learned potential's quench, last relaxed in r²SCAN+rVV10 by our DFT code.", "cubic_cell_side_angstrom": 14.986, "positions_angstrom": {"Ge": [[14.66, 10.2, 9.53], [10.55, 10.06, 10.97], [14.07, 10.54, 13.19], [12.32, 4.22, 7.6], [2.98, 12.14, 10.49], [4.79, 6.73, 9.52], [10.06, 2.18, 4.8], [10.75, 6.27, 4.7], [3.59, 1.5, 5.76], [8.85, 13.06, 3.06], [1.49, 2.33, 14.15], [5.06, 4.37, 13.53], [12.25, 14.69, 2.88], [5.16, 13.12, 8.24], [8.18, 8.63, 5.25], [10.09, 7.32, 8.21], [7.69, 6.22, 11.11], [3.37, 3.3, 2.34], [9.16, 12.04, 14.3], [6.21, 13.53, 12.24], [1.47, 5.83, 11.77], [0.1, 7.92, 0.09], [1.41, 13.04, 6.91], [10.9, 5.71, 1.01], [12.24, 3.25, 3.48], [0.04, 1.47, 7.0]], "Se": [[1.3, 9.44, 13.73], [0.58, 11.98, 10.9], [2.3, 1.73, 3.76], [13.67, 1.54, 2.43], [3.74, 10.88, 8.68], [0.23, 14.73, 5.42], [3.45, 14.34, 9.68]], "Te": [[12.47, 6.81, 7.21], [8.21, 3.58, 3.22], [1.46, 8.49, 8.76], [5.62, 0.9, 11.13], [9.53, 13.08, 5.61], [4.29, 6.51, 6.9], [7.82, 5.96, 13.74], [12.07, 14.27, 5.5], [6.72, 8.39, 10.08], [14.5, 5.87, 13.52], [4.59, 5.54, 2.84], [3.91, 6.26, 0.22], [6.26, 13.47, 3.13], [2.29, 2.53, 7.76], [13.08, 8.88, 11.15], [1.46, 11.51, 4.64], [5.76, 12.14, 0.76], [0.7, 6.06, 4.27], [5.08, 10.48, 4.88], [13.04, 5.85, 2.62], [14.02, 3.58, 5.67], [4.16, 9.94, 1.32], [6.79, 0.81, 8.29], [7.6, 0.67, 5.47], [11.63, 12.61, 13.49], [7.77, 2.53, 12.13], [7.8, 10.15, 13.1], [6.12, 4.48, 9.92], [6.52, 8.75, 3.18], [5.11, 2.37, 0.53], [7.81, 14.33, 14.17], [10.0, 3.14, 7.38], [8.95, 14.29, 9.34], [7.17, 10.4, 6.9], [1.21, 8.15, 2.49], [14.16, 10.07, 5.36], [12.73, 9.13, 0.3], [11.57, 3.51, 12.88], [10.29, 3.22, 0.36], [3.24, 0.4, 14.54], [6.15, 8.27, 14.63], [13.48, 0.78, 8.97], [13.55, 3.39, 9.83], [0.76, 13.16, 1.66], [11.52, 12.59, 10.72], [0.43, 5.99, 9.34], [13.12, 12.4, 1.89], [0.72, 13.71, 13.87], [7.52, 12.18, 10.4], [10.23, 6.07, 10.46], [10.57, 7.55, 14.15], [10.67, 8.99, 4.56], [8.34, 6.32, 6.52], [3.49, 7.51, 11.76], [3.07, 8.68, 5.72], [2.68, 3.48, 12.06], [1.13, 3.94, 1.16], [14.27, 1.08, 13.48], [9.65, 11.01, 1.7], [10.1, 9.93, 8.26], [4.1, 12.03, 12.85], [8.77, 6.19, 2.56], [9.84, 0.2, 1.97], [13.51, 11.54, 7.54], [5.73, 2.91, 5.44], [10.28, 1.43, 11.52], [3.91, 13.86, 5.82]]}}, "density": {"method": "The volume that VASP's r²SCAN+rVV10 gave after the learned potential's quench.", "known_error": "It was about 4% under the measured density in 32 chalcogenide glasses and films.", "g_per_cm3": 5.42}, "thermal_conductivity": {"method": "Calculated by the harmonic theory of Allen and Feldman, in r²SCAN+rVV10 without spin, by our plane-wave PAW DFT code. That relaxed the cell's atoms again at its volume, to 0.003 eV/Å, and found its force constants by perturbation theory, at 300 eV and Γ. They were interpolated to 4×4×4 wavevectors, with the long-ranged forces of the Born charges. A mode's diffusivity sums its couplings to the others by the heat flux, and we gave that sum's delta function a Gaussian's standard deviation of 0.28 meV, which is four spacings of the lower half of the modes. The modes have Bose–Einstein statistics, and the structure is frozen at every temperature. Anharmonicity, the long free paths of sound waves, any electrons' heat and a film's interfaces are left out.", "known_error": "It usually reads low, and it failed its check on changes. For about 35 chalcogenide glasses and films at room temperature, it gave a median of about 0.75 of the measured value, and 0.6 to 1.15 for eight in ten. Most bulk selenides read about 0.7, as did Ge₂Sb₂Te₅, the best-measured film, while one laboratory's films and two Te-rich glasses mostly read high. It followed the changes among bulk Ge–Ga–Se glasses, but among like tellurides it did worse than assuming none. Other temperatures are unchecked, and many such glasses soften or crystallise below 600 K.", "at_300_k_w_per_m_k": 0.13, "along_x_y_and_z_at_300_k_w_per_m_k": [0.138, 0.117, 0.136], "by_temperature_w_per_m_k": {"100 K": 0.123, "150 K": 0.127, "200 K": 0.129, "250 K": 0.13, "300 K": 0.13, "400 K": 0.13, "500 K": 0.131, "600 K": 0.131}}, "dielectric_response": {"method": "Perturbation theory in r²SCAN+rVV10 by our DFT code, on one shifted k-point, with the ions' part from the harmonic modes at Γ. One soft mode can dominate that part in a cell.", "known_error": "These weren't checked against measurements, and defect levels in a quenched cell's gap can inflate them. In 99 chalcogenide cells the electronic constant was a median 6% above that of a method in VASP, and the static one 9%. In this cell, the program warned that the k-points may be too few for this response.", "electronic_dielectric_constant": 17.1, "static_dielectric_constant": 28.5, "mean_born_charges_e": {"Ge": 2.29, "Se": -2.17, "Te": -0.66}}, "run_times": ["r²SCAN+rVV10 relaxation, perturbation theory with a field and Allen–Feldman sums in our DFT code (100 atoms): 3,138 s on 16 vCPUs (AMD EPYC)."]}